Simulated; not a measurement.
{"step": "CH3NC* → CH2NC* + H*", "face": "W(110)", "about": "Part of a network of reactions for the thermal atomic layer deposition of W on itself. The slab was cut from the crystal at rev-vdW-DF2's lattice (a = 3.172 Å), and is 6.7 Å thick, with its lowest 50% of atoms held. In rev-vdW-DF2's tests of this slab with Cl, CO and an adatom, a finer k-mesh than the energies' moved an energy of adsorption by up to 0.04 eV (2.1%), a wider cell (where the site was the same) by 0.010 eV (0.5%), and more held layers by 0.02 eV (0.8%), where the percentages are of those energies' mean size.", "method": "Plane-wave PAW DFT in our DFT code. rev-vdW-DF2 made the structures and vibrations, from starts that learned potentials proposed, and r²SCAN+rVV10, optB88-vdW and RPBE are single points on those structures. optB88-vdW is close kin to rev-vdW-DF2, so their agreement shows little, and RPBE has no dispersion, so it binds large fragments too weakly. A star marks what is adsorbed. Each fragment is alone in its cell on a clean face, where a film that grows is crowded and rough. Energies are electronic, with no zero-point energy unless they say so. The slab is W64, with its lowest 32 atoms held, in a cell of 1.14 nm² by 22.5 Å, with a dipole correction. Its k-mesh is 3×3 for structures and 3×3 for energies, which are extrapolated from a Gaussian smearing of 0.2 eV. Each energy had a search for lower electronic states. rev-vdW-DF2's also tested for a magnet, and the other methods have spin only where it found one. Wavenumbers are with the slab held still, so by the reduced mass the stretch of a bond to one of its atoms is too low, by up to about half where that atom is much the lighter. Reactants and products are each at their lowest found, and apart, from runs that aren't among those timed here. Atoms count as bonded within 1.22 times the sum of their covalent radii plus 0.1 Å, and hollows of different stacking aren't told apart.", "search": "The learned potential PET-MAD began 18 scans and 40 guesses with the bonds half made, and refined the lowest, which it also tried at 24 other places. Another learned potential climbed from 32 copies of the lowest tops. DFT tried 4 of the lowest paths, and a lower one may exist. Moves between sites and conformers are taken to be faster than the step. One calculator jumped between all these structures, which is the likely cause of any warning on its trajectory's energy.", "known_errors": ["Against 15 barriers of small molecules on Ru, Rh, Ir and NiAl, derived from measurements (three are those of functionals that match molecular beams, one of them RPBE), the mean absolute error was 0.41 eV (46% of the mean size) in rev-vdW-DF2, 0.50 (55%) in r²SCAN+rVV10, 0.35 (39%) in optB88-vdW and 0.16 (18%) in RPBE. On average rev-vdW-DF2 put the 7 from the gas 0.56 eV (77%) too low, the 5 splittings on the surface 0.29 eV (31%) too low and the 3 recombinations 0.28 eV (22%) too high. In rev-vdW-DF2, 29 differences between them of over 0.2 eV (0.87 on average) were 58% off, and 86% had the right sign. So rev-vdW-DF2 missed our pass mark (0.2 eV and 25%, with differences under 50% off and 85% right in sign). RPBE met it. Trends between faces are barely tested. No measured case had a halogen, a precursor or a large ligand, or was on Mo or a silicide.", "A random 162 steps were searched again on PET-MAD alone, about three times as hard and from another seed. In rev-vdW-DF2 its top was over 0.1 eV lower (about 14% of a typical barrier) in 24, and that much higher in 11. Only 10 of the lower ones were converged saddles that lead to the products, and those were at most 0.5 eV lower.", "As a test of the program alone, VASP made r²SCAN+rVV10 single points on the same structures for 1099 steps of smaller fragments without spin. Its barriers differed from our DFT code's by a mean 0.004 eV (0.6% of their mean size), and by at most 0.03."], "outcome": "The top is a saddle that was converged on DFT's forces, with a negative curvature along its mode. DFT relaxations from its two sides gave the structures before and after it. Those could stop at 0.05 eV/Å, so either may be a shelf and no true minimum.", "top_above_the_reactants_eV": {"rev-vdW-DF2": 0.89, "r²SCAN+rVV10": 0.97, "optB88-vdW": 0.95, "RPBE": 0.99, "range": "0.10 eV, 11% of their mean size (0.08 eV without RPBE)"}, "reaction_energy_eV": {"rev-vdW-DF2": 0.0, "r²SCAN+rVV10": -0.05, "optB88-vdW": 0.07, "RPBE": 0.15, "range": "0.20 eV, of values near zero (0.12 eV without RPBE)", "signs": "differ"}, "rates": {"about": "By transition-state theory, at kT/h over the highest in free energy of the top and the two sides, with no tunnelling, diffusion or count of equivalent paths. Where two fragments meet, a constant is per site, and is to be multiplied by both coverages. The adsorbate's atoms vibrate harmonically on a rigid slab, with imaginary modes and those under 50 cm⁻¹ raised to that, which understates the entropy of what is loosely bound.", "°C": [200, 300, 400], "forward": {"rev-vdW-DF2_zero_point_change_to_the_top_eV": -0.15, "rev-vdW-DF2_prefactor_over_the_top_at_300_°C_per_s": "1.5e+12", "log10_rate_constant_per_s": {"rev-vdW-DF2": [4.3, 5.7, 6.7], "r²SCAN+rVV10": [3.5, 5.0, 6.1], "optB88-vdW": [3.7, 5.2, 6.3], "RPBE": [3.2, 4.8, 5.9], "range": [1.1, 0.9, 0.8], "range_without_RPBE": [0.8, 0.7, 0.6]}}, "backward": {"rev-vdW-DF2_zero_point_change_to_the_top_eV": -0.01, "rev-vdW-DF2_prefactor_over_the_top_at_300_°C_per_s": "1.3e+13", "log10_rate_constant_per_s": {"rev-vdW-DF2": [3.7, 5.4, 6.6], "r²SCAN+rVV10": [2.3, 4.2, 5.6], "optB88-vdW": [3.8, 5.5, 6.7], "RPBE": [4.1, 5.7, 6.9], "range": [1.8, 1.5, 1.3], "range_without_RPBE": [1.5, 1.3, 1.1]}}}, "in_rev-vdW-DF2": {"apart": {"CH3NC*": "C to 3 W; N to 3 W", "CH2NC*": "C to 3 W; N to 2 W; C to 1 W", "H*": "H to 3 W"}, "along_the_path": {"before": {"eV_against_the_top_on_the_structures_mesh": -0.9, "parting_C3–H5_Å": 1.1, "bonded": "C to 3 W; N to 3 W"}, "top": {"eV_against_the_top_on_the_structures_mesh": 0.0, "parting_C3–H5_Å": 1.51, "bonded": "C to 3 W; N to 2 W; C to 1 W; H to 1 W"}, "after": {"eV_against_the_top_on_the_structures_mesh": -0.73, "parting_C3–H5_Å": 2.61, "bonded": "C to 3 W; N to 2 W; C to 1 W; H to 3 W"}}, "at_the_top": {"bonds_to_the_slab_Å": {"C1–W(s)": [2.1, 2.11, 2.27], "N2–W(s)": [2.08, 2.38], "C3–W(s)": [2.39], "H5–W(s)": [1.83]}, "own_bonds_Å": {"C1–N2": 1.41, "N2–C3": 1.4, "C3–H4": 1.1, "C3–H6": 1.09}, "bader_charge_e": -1.38, "bader_charges_e": {"C1": -0.48, "N2": -1.19, "C3": 0.28, "H4": 0.07, "H5": -0.15, "H6": 0.07}, "work_function_eV": {"clean": 5.02, "with_it": 4.58}, "d_band_centre_of_the_bonded_atoms_when_clean_eV": 0.0, "largest_move_of_a_slab_atom_Å": 0.13, "wavenumbers_cm-1": "915i 180 228 292 368 395 429 451 563 893 916 1073 1171 1238 1400 1724 2993 3091", "structure_Å": "C1 0.00 0.00 1.30; N2 0.44 -1.27 1.73; C3 1.60 -1.56 2.46; H4 1.92 -0.75 3.12; H5 2.95 -1.57 1.76; H6 1.58 -2.55 2.91; W(s) -1.52 0.86 0.12; W(s) -0.68 -1.77 0.04; W(s) 1.29 0.99 -0.02; W(s) 2.14 -1.72 0.13"}}, "run_times": ["a search for a fragment's poses with the learned potential PET-MAD (70 atoms): 274 s on 16 vCPUs (Intel Xeon).", "a search for a step's saddles with the learned potential PET-MAD (70 atoms): 376 s on 16 vCPUs (Intel Xeon).", "rev-vdW-DF2 search for a saddle and its ends in our DFT code, with the learned potential PET-MAD choosing the steps, 2 runs (70 atoms): 896 to 1,456 s each on 16 vCPUs (AMD EPYC, Intel Xeon).", "rev-vdW-DF2 relaxation of a slab in our DFT code (64 atoms): 78 s on 16 vCPUs (Intel Xeon).", "rev-vdW-DF2 single point on a slab in our DFT code, with a search for lower electronic states, 3 runs (64 to 70 atoms): 35 to 337 s each on 16 vCPUs (AMD EPYC).", "r²SCAN+rVV10 single point on a slab in our DFT code, with a search for lower electronic states, 2 runs (64 to 70 atoms): 196 to 305 s each on 16 vCPUs (Intel Xeon).", "optB88-vdW single point on a slab in our DFT code, with a search for lower electronic states, 2 runs (64 to 70 atoms): 48 to 75 s each on 16 vCPUs (AMD EPYC).", "RPBE single point on a slab in our DFT code, with a search for lower electronic states, 2 runs (64 to 70 atoms): 36 to 57 s each on 16 vCPUs (AMD EPYC).", "searches for saddles and their ends with a learned potential, and not DFT (70 atoms): 24 s on one shared H100.", "rev-vdW-DF2 force constants of an adsorbate by finite differences in our DFT code (70 atoms): 2,919 s on 16 vCPUs (Intel Xeon)."]}